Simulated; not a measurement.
{"formula": "CsScVF6", "space_group": "Imma", "property": "orbital make-up of the electronic states", "method": {"name": "r²SCAN+U (U = 1 eV on V), with Löwdin's projections of the states", "program": "our DFT code", "known_error": "In our tests on eleven compounds of Cr to Ni, VASP's U, which acts on other orbitals than our DFT code's, gave the d states 1 to 9 points more of the valence edge, in one made the lowest empty state another band's, and moved the d states' centre up by up to 0.4 eV and the anion's p down by up to 0.6 in the five where those were compared, while another choice of orbitals often changes a share by 10 to 60% of itself."}, "notes": ["Our DFT code projects the states on free atoms' orbitals, made orthogonal by Löwdin's method, and our own script averages over energy, so counts and shares are approximate.", "A shell's centre is the mean energy of the middle 80% of its filled states, over all its element's atoms, and its marks are the means around their 10% and 90% points. Its count includes its share of the bonds, so a formally empty shell has one too.", "What a shell has below the lowest energy that is counted, as in the 2s bands of N, O and F, is left out, so its count can be short.", "Energies are from the valence-band top, and states are counted down to −12 eV, or −17 for Cs 5p. A shell may have gaps between its marks, so its centre is a mean and needn't be a level. Weight in a distant band can pull a mark far out, and the centre too.", "The U lowers the filled states of the shell that it acts on and raises the empty ones, so these figures depend on its size.", "The shares of the highest filled and the lowest empty state are means over any states that are degenerate with them. Those within 0.3 eV can differ, since a flatter band nearby can outweigh that state.", "The rest of the states lies in shells that aren't named, such as most elements' outer s, or in no orbital, as between the atoms. Most metals' empty p shells aren't projected on, so their neighbours' counts and shares take in part of that weight.", "The empty d shell of Cs isn't projected on, so the other atoms' shares take in part of that weight.", "The d shell of Sc is wide enough to take in part of the neighbours' states, so its weight in the filled states can be too high.", "These states are calculated without spin–orbit coupling, which would split Cs 5p.", "The remaining notes are on the crystal's structure and ground state.", "In our tests on five chlorides and bromides, the gap in r²SCAN with a U was up to 1.5 eV too narrow. We have tested no fluoride, whose gap may be several eV too narrow.", "r²SCAN+U can choose the wrong magnetic order, or give one to a crystal that really has none."], "caution": "The crystal's structure or ground state is in some doubt; see the notes after the results.", "structure": {"cell": {"a": 7.518, "b": 7.682, "c": 10.724}, "sites": [["Cs", "4e", 0, 0.25, 0.6092], ["Sc", "4a", 0, 0, 0], ["V", "4c", 0.25, 0.25, 0.25], ["F", "4e", 0, 0.25, 0.3277], ["F", "4e", 0, 0.25, 0.9364], ["F", "16j", 0.1918, 0.0521, 0.1233]], "relaxed_in": "r²SCAN+U (U = 1 eV on V)", "starting_structure": "a calculated one from the Alexandria database"}, "values": {"filled_shells": {"Cs 5p": {"electrons_per_atom": 6.0, "centre_eV": -10.08, "lower_mark_eV": -10.2, "upper_mark_eV": -9.7}, "Sc 3d": {"electrons_per_atom": 1.0, "centre_eV": -7.83, "lower_mark_eV": -8.6, "upper_mark_eV": -6.6}, "V 3d": {"electrons_per_atom": 3.4, "centre_eV": -1.06, "lower_mark_eV": -7.0, "upper_mark_eV": -0.2}, "F 2p": {"electrons_per_atom": 5.7, "centre_eV": -6.92, "lower_mark_eV": -8.1, "upper_mark_eV": -5.8}}, "shares_within_0.3_eV_of_the_valence_band_top_percent": {"V 3d": 89, "F 2p": 9, "Sc 3d": 1, "the rest": 1}, "shares_within_0.3_eV_of_the_conduction_band_bottom_percent": {"Sc 3d": 89, "F 2p": 7, "V 3d": 1, "the rest": 3}, "shares_of_the_highest_filled_state_percent": {"V 3d": 87, "F 2p": 12, "the rest": 1}, "shares_of_the_lowest_empty_state_percent": {"Sc 3d": 91, "F 2p": 4, "V 3d": 4, "the rest": 1}, "other_spins_edge_below_the_valence_band_top_eV": 5.38, "other_spins_edge_above_the_conduction_band_bottom_eV": 0.05, "top_and_bottom_have_opposite_spins": false}, "ground_state": {"method": "r²SCAN+U", "program": "our DFT code", "energy_above_hull_meV_per_atom": 0, "magnetic_order": "ferromagnetic", "kind_of_order_is_decided_in_this_method": false}, "notes_on_the_results": {"notes": ["The highest energy at which Cs 5p holds most of the states is −9.86 eV, and the next band begins 0.85 eV above that.", "The remaining notes are on the crystal's structure and ground state.", "The lowest calculated mixture of competing phases rests on the fitted energy of V, with which that metal's compounds are usually off by 0.1 eV for each of its atoms, and seldom by over 0.3. Alloys and other metal-rich compounds of V are left out in r²SCAN+U, and one of them might lower the mixture.", "The magnetic order is undecided, since the lowest states are too close to rank with confidence."]}, "run_times": {"this_property": ["Our DFT code, r²SCAN+U single point with density of states (18 atoms, 4×4×4 k-mesh, 9×9×9 k-mesh for the density of states, spin-polarised): 2.2 min on 16 vCPUs (Intel Xeon)."]}}